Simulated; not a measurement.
{"formula": "Ag2FeSbO6", "space_group": "P2_1/c", "property": "electric field gradients and quadrupole couplings", "method": {"name": "r²SCAN+U (U = 2.5 eV on Fe)", "program": "dft", "known_error": "In our tests on 74 crystals, none a known magnet or with a U, 83 quadrupole couplings lay typically 10% from the measured ones, but small ones can be far off, and in four salts with nearly degenerate d orbitals Fe's Mössbauer splittings were mostly 1.6 to 3 times too large."}, "notes": ["The gradients are for atoms at rest. Vzz is the tensor's principal value of largest size. A coupling is the size of eQVzz/h, for the isotope's tabulated quadrupole moment Q (Stone, IAEA, INDC(NDS)-0833, 2021). A site's number counts its element's sites in the structure's order.", "Spin–orbit coupling is left out, which can move the gradients at and beside Sb. In our tests it moved some heavy elements' by next to nothing, and Bi's in Bi₂Se₃ by over half.", "The remaining notes are on the crystal's structure and ground state.", "r²SCAN+U can choose the wrong magnetic order, or give one to a crystal that really has none."], "caution": "Some of these results are doubtful; see the notes after them.", "structure": {"cell": {"a": 5.346, "b": 5.482, "c": 9.442, "beta": 123.43}, "sites": [["Ag", "4e", 0.2323, 0.0673, 0.7198], ["Fe", "2a", 0, 0, 0], ["Sb", "2d", 0.5, 0, 0.5], ["O", "4e", 0.1399, 0.049, 0.2569], ["O", "4e", 0.269, 0.7124, 0.0606], ["O", "4e", 0.3593, 0.2175, 0.0669]], "relaxed_in": "r²SCAN+U (U = 2.5 eV on Fe)", "starting_structure": "a calculated one from the Open Quantum Materials Database"}, "values": {"sites": {"Ag": {"Vzz_1e21_V_per_m2": -12.0, "asymmetry": 0.38}, "Fe": {"Vzz_1e21_V_per_m2": 4.51, "asymmetry": 0.63}, "Sb": {"Vzz_1e21_V_per_m2": 6.6, "asymmetry": 0.85, "Vzz_axis": "at 83° to its shortest bond (to O)", "isotope": "121Sb", "quadrupole_coupling_size_MHz": 86.7, "highest_NQR_line_MHz": 23.5}, "O1": {"Vzz_1e21_V_per_m2": -6.74, "asymmetry": 0.32, "isotope": "17O", "quadrupole_coupling_size_MHz": 4.17, "highest_NQR_line_MHz": 1.23}, "O2": {"Vzz_1e21_V_per_m2": -8.28, "asymmetry": 0.72, "isotope": "17O", "quadrupole_coupling_size_MHz": 5.13, "highest_NQR_line_MHz": 1.42}, "O3": {"Vzz_1e21_V_per_m2": -7.83, "asymmetry": 0.8, "isotope": "17O", "quadrupole_coupling_size_MHz": 4.85, "highest_NQR_line_MHz": 1.32}}}, "ground_state": {"method": "r²SCAN+U", "program": "dft", "energy_above_hull_meV_per_atom": 133, "magnetic_order": "antiferromagnetic"}, "notes_on_the_results": {"notes": ["By Löwdin's projections, Sb's p orbital along the axis of Vzz holds 0.60 electrons, and the two across it 0.60 each on average. These counts move charge from anions to cations, so they compare only between sites with like neighbours, and to about 0.03 electron. In our tests an imbalance of under 0.2 electron followed the gradient poorly.", "The gradients are those of the magnetic state, whose order, uneven filling of the orbitals or slight distortion can give a site a gradient or an asymmetry that the structure's symmetry forbids. Where it makes a site's atoms differ, the largest is given. Vzz runs from −6.74 to −5.77 at O1. An NQR line leaves out the hyperfine field of that order, which would split it.", "Where the asymmetry is near 1, Vzz's sign and axis say little.", "The remaining notes are on the crystal's structure and ground state.", "The electrons with a U may settle in several states, and this is the lowest that a search found in this cell.", "The crystal has moments on Ag, which has no U, and in our tests on such compounds the gap in r²SCAN+U was typically a third of HSE06's."]}, "run_times": {"this_property": ["r²SCAN+U single point with electric field gradients (40 atoms, 84 k-points, spin-polarised): 71 s on 16 vCPUs (Intel Xeon).", "r²SCAN+U single point (40 atoms, 84 k-points, spin-polarised): 1.7 min on 16 vCPUs (Intel Xeon).", "Together these used 46 vCPU-minutes."]}}